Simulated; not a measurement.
{"formula": "TaVRh2", "space_group": "P4/mmm", "property": "magnetic ground state among collinear orders", "method": {"name": "r²SCAN", "program": "dft", "known_error": "On metals of V to Ni other than oxides and halides in our tests, it told rightly whether a magnet has a net moment or is an antiferromagnet in 82 of 96, made strong magnets' net moments 14% too large on average, and gave moments to 13 of 22 that have no magnetic order. Its competing phases and elements may have used any of our builds. Put on one zero, their energies agreed within 0.13 meV per atom in nine of ten, but about one magnetic run in fifty ended in another state."}, "notes": ["The moments are spins alone, and a site's is that within a sphere whose radius is about 0.4 of its atom's shortest bond.", "The values with spin–orbit coupling rest on a further run, with no atom moved and the spins started along c. All the others leave it out.", "Plain r²SCAN's moments in the antiferromagnetic metals that we tested were about right where the measured ones are large, but 1 to 2 μB too high where those are about 2 μB or less. Plain r²SCAN also gives moments, small or large, to many metals that have no magnetic order."], "caution": "Some of these results are doubtful; see the notes after them.", "values": {"magnetic_order": "antiferromagnetic", "kind_of_order_is_decided_in_this_method": true, "net_moment_μB_per_formula_unit": 0.0, "site_moments_μB": {"V": [1.57, -1.57]}, "with_spin_orbit": {"sizes_of_spin_moments_μB": {"V": 1.59}}, "without_it_on_the_same_k_points": {"sizes_of_spin_moments_μB": {"V": 1.59}}, "list_of_orders": [{"order": "the ground state's order (spins opposed in all of the V–V pairs at 3.72 Å and half at 3.97 Å)", "energy_meV_per_magnetic_atom": -84}, {"order": "spins opposed in none of the V–V pairs at 3.72 Å and half at 3.97 Å", "energy_meV_per_magnetic_atom": -63}, {"order": "spins opposed in all of the V–V pairs at 3.72 Å and all at 3.97 Å", "energy_meV_per_magnetic_atom": -3.3}, {"order": "parallel spins (1.2 μB on V)", "energy_meV_per_magnetic_atom": 0}]}, "structure": {"cell": {"a": 3.985, "c": 3.711}, "sites": [["Ta", "1a", 0, 0, 0], ["V", "1c", 0.5, 0.5, 0], ["Rh", "2e", 0, 0.5, 0.5]], "relaxed_in": "r²SCAN", "starting_structure": "a calculated one from the Alexandria database"}, "ground_state": {"method": "r²SCAN", "program": "dft", "energy_above_hull_meV_per_atom": 32}, "notes_on_the_results": {"notes": ["By their coarse meshes of k-points, the list's energies can be several meV off.", "Spins are opposed in all of the V–V pairs at 3.71 Å and in half at 3.98 Å. The spins form alternating (101) layers, 2.7 Å apart.", "This is the lowest state found from seven collinear starts. The list's distances and energies, per V, are from rougher runs with fewer k-points, on the structure relaxed from parallel spins. With the two compared states relaxed and with the full k-points, this state lies 92 meV per V below parallel spins. The list leaves out further states, from +5.4 up.", "In its magnetic order, a distortion strains the crystal by up to 0.8%, which is averaged out in the structure that is given."]}}